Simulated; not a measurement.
{"formula": "AlP", "space_group": "F-43m", "property": "the optical frequencies, with the atoms that move in each", "method": {"name": "lattice dynamics at Γ, starting from the crystal as relaxed in MS2", "program": "VASP 6.6.1", "run_in": "MS2", "as_run": ["VASP calculated the vibrations at Γ from displacements in MS2, for the relaxed crystal."], "in_general": "The harmonic frequencies at the zone centre of the primitive cell are calculated in the ground state's own method and magnetic order, for a metal or an insulator. They leave out the longitudinal shift, anharmonicity and the rest of the zone, so they can't show that a crystal is stable. Against 15 or more crystals' measurements, r²SCAN's and HSE06's highest frequency was typically 2 or 3% off, more if soft. Our DFT code gives the force constants, or VASP the forces on displaced atoms, from which our own scripts take them. The scripts impose the crystal's symmetry and the acoustic sum rule, and find the modes."}, "notes": ["VASP calculated the vibrations at Γ from displacements in MS2, for the relaxed crystal."], "structure": {"cell": {"a": 5.47}, "sites": [["Al", "4a", 0, 0, 0], ["P", "4c", 0.25, 0.25, 0.25]], "relaxed_in": "MS2", "starting_structure": "a measured one from the Crystallography Open Database"}, "values": {"lowest_optical_vibration_at_Γ_in_cm⁻¹": 452, "highest_vibration_at_Γ_without_the_longitudinal_shift_in_cm⁻¹": 452}, "notes_on_the_results": {"notes": ["Optical vibrations at Γ in cm⁻¹: 452 (×3). Its kinetic energy is 53% Al and 47% P. In a polar crystal these are the transverse frequencies.", "Each element's frequency in cm⁻¹, if one of its atoms moved in every primitive cell, all in step, with the other atoms held, as a root mean square over sites and directions: Al 331 and P 308. That leaves out the forces between an atom and its own copies, the nearest 3.9 Å away, so an atom that moved alone could be far faster. The root mean square of all the frequencies at Γ, with the three acoustic ones as zero, is 320 cm⁻¹."]}, "run_times": {"this_calculation": ["VASP, MS2 forces in one displaced cell for Γ phonons, 2 runs (2 atoms, 6×6×6 k-mesh): 15 to 16 s each on 16 vCPUs (AMD EPYC)."]}}